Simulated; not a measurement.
{"formula": "Y8PdGa2", "space_group": "C2/m", "property": "orbital make-up of the electronic states", "method": {"name": "r²SCAN, with Löwdin's projections of the states", "program": "our DFT code", "known_error": "In our tests on 61 crystals, our DFT code and VASP agreed within 0.05 eV on a centre and 1 point on a share nine times in ten, but another choice of orbitals often changes a share by 10 to 60% of itself, and typically moves a centre by 0.1 eV, or by 0.3 for an early metal's d and 0.7 for a metal's p."}, "notes": ["Our DFT code projects the states on free atoms' orbitals, made orthogonal by Löwdin's method, and our own script averages over energy, so counts and shares are approximate.", "A shell's centre is the mean energy of the middle 80% of its filled states, over all its element's atoms, and its marks are the means around their 10% and 90% points. Its count includes its share of the bonds, so a formally empty shell has one too.", "Energies are from the Fermi level, and states are counted down to −12 eV, or −17 for Y 4d, Ga 4s and Ga 4p. A shell may have gaps between its marks, so its centre is a mean and needn't be a level. Weight in a distant band can pull a mark far out, and the centre too.", "Densities of states are of both spins, and are converged to about 5%, except beside narrow peaks and in dips. Those at the Fermi level are averaged over about 0.1 eV, so beside a steep edge they take in its tail.", "The rest of the states lies in shells that aren't named, such as most elements' outer s, or in no orbital, as between the atoms. Most metals' empty p shells aren't projected on, so their neighbours' counts and shares take in part of that weight.", "The d shell of Y is wide enough to take in part of the neighbours' states, so its weight in the filled states and at the Fermi level can be too high."], "values": {"filled_shells": {"Y 4d": {"electrons_per_atom": 2.0, "centre_eV": -1.32, "lower_mark_eV": -3.9, "upper_mark_eV": -0.2}, "Pd 4d": {"electrons_per_atom": 9.2, "centre_eV": -3.62, "lower_mark_eV": -3.8, "upper_mark_eV": -3.2}, "Ga 4s": {"electrons_per_atom": 1.2, "centre_eV": -6.31, "lower_mark_eV": -6.9, "upper_mark_eV": -4.6}, "Ga 4p": {"electrons_per_atom": 2.6, "centre_eV": -1.71, "lower_mark_eV": -3.0, "upper_mark_eV": -0.6}}, "states_at_the_fermi_level_per_eV_per_atom": 0.75, "mean_states_per_eV_per_atom_in_ranges_from_the_fermi_level": {"−1.5 to 0 eV": 0.88, "−0.3 to 0 eV": 0.85, "0 to 0.3 eV": 0.97, "0 to 1.5 eV": 1.06}, "shares_at_the_fermi_level_percent": {"Y 4d": 80, "Ga 4p": 6, "Pd 4d": 2, "the rest": 12}, "states_at_the_fermi_level_per_eV_per_atom_of_its_element": {"Y 4d": 0.82, "Pd 4d": 0.2, "Ga 4s": 0.014, "Ga 4p": 0.23}}, "structure": {"cell": {"a": 18.77, "b": 4.921, "c": 6.653, "beta": 102.94}, "sites": [["Y", "4i", 0.0901, 0, 0.4597], ["Y", "4i", 0.1567, 0, 0.9865], ["Y", "4i", 0.2896, 0, 0.67], ["Y", "4i", 0.4736, 0, 0.2167], ["Pd", "2a", 0, 0, 0], ["Ga", "4i", 0.3148, 0, 0.243]], "relaxed_in": "r²SCAN", "starting_structure": "a calculated one from the Alexandria database"}, "ground_state": {"method": "r²SCAN", "program": "our DFT code", "energy_above_hull_meV_per_atom": 82, "magnetic_order": "none"}, "notes_on_the_results": {"notes": ["Within 1.5 eV of the Fermi level the density of states, per eV and atom and averaged over about 0.1 eV, is highest (1.22) at +1.15 eV. Within 1.5 eV of the Fermi level it is lowest (0.65) at −1.30 eV."]}, "run_times": {"this_property": ["Our DFT code, r²SCAN single point with density of states (11 atoms, 384 k-points, 1,960-point k-mesh for the density of states): 83 s on 16 vCPUs (AMD EPYC)."]}}